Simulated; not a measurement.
{"formula": "InZr2(PO4)3", "space_group": "R-3c", "property": "electronic permittivity and Born charges", "method": {"name": "HSE06 perturbation theory, with the ions held, on the structure from r²SCAN", "program": "dft", "known_error": "In our tests of HSE06 on 19 crystals without moments, the electronic permittivity was typically 2% from the measured one, and at worst 35% too low."}, "notes": ["The indices and the reflectance, at normal incidence, hold well below the gap and above the vibrations, and the polarisability is by Clausius and Mossotti's relation. A single permittivity is a mean over directions, and the single index and the reflectance follow from the mean electronic permittivity. The principal indices are listed lowest first, and the birefringence is their spread.", "Tensors have x along a and y in the plane of a and b, and a Born tensor is that of the atom at its site's listed position, with a row for each direction of the field. An element's sites are numbered in the structure's order.", "The structure's stability wasn't tested in HSE06.", "The remaining notes are on the crystal's structure and ground state.", "The gap in r²SCAN is typically 20 to 30% too narrow, by our tests."], "values": {"electronic_permittivity": 3.05, "refractive_index": 1.75, "principal_refractive_indices": [1.729, 1.729, 1.782], "birefringence": 0.053, "reflectance_below_the_gap": 0.074, "electronic_polarisability_Å3_per_formula_unit": 26.0, "electronic_permittivity_tensor": [[2.99, 0, 0], [0, 2.99, 0], [0, 0, 3.17]], "born_charges_e": [{"site": "In", "mean": 1.84, "tensor": [[1.4, 0, 0], [0, 1.4, 0], [0, 0, 2.74]]}, {"site": "Zr", "mean": 5.66, "tensor": [[5.39, -0.24, 0], [0.24, 5.39, 0], [0, 0, 6.21]]}, {"site": "P", "mean": 4.39, "tensor": [[4.65, 0, 0], [0, 4.4, -0.44], [0, -0.25, 4.13]]}, {"site": "O1", "mean": -2.26, "tensor": [[-1.44, 0.89, 0.35], [0.93, -3.25, -0.81], [0.38, -0.83, -2.09]]}, {"site": "O2", "mean": -2.13, "tensor": [[-1.52, 0.64, 0.73], [0.57, -2.37, -1.15], [0.71, -1.14, -2.5]]}]}, "structure": {"cell": {"a": 8.738, "c": 24.357}, "sites": [["In", "6b", 0, 0, 0], ["Zr", "12c", 0, 0, 0.1506], ["P", "18e", 0.2858, 0, 0.25], ["O", "36f", 0.0261, 0.2005, 0.9019], ["O", "36f", 0.0491, 0.2122, 0.2002]], "relaxed_in": "r²SCAN", "starting_structure": "a guess, made by putting other elements into another crystal's structure, and relaxing or resizing it with learned potentials"}, "ground_state": {"method": "r²SCAN", "program": "dft", "energy_above_hull_meV_per_atom": 0, "magnetic_order": "none"}, "run_times": {"this_property": ["HSE06 single point (36 atoms, 9 k-points): 20 s on 16 vCPUs (AMD EPYC).", "HSE06 DFPT permittivity and Born charges with their ground state (36 atoms, 9 k-points, further k-points of its own for the field's response): 80 s on 32 vCPUs (AMD EPYC).", "Together these used 48 vCPU-minutes."]}}